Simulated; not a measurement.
{"formula": "Mg2Al3TiS8", "space_group": "R-3m", "property": "relaxed structure and formation energy", "method": {"name": "r²SCAN", "program": "dft", "known_error": "On compounds other than oxides and halides in our tests, it missed measured formation enthalpies by 0.06 eV per atom and volumes by 1.6% on average. Its competing phases and elements may have used one too. Put on one zero, their energies agreed within 0.13 meV per atom in nine of ten, but about one magnetic run in fifty ended in another state."}, "notes": ["A learned potential took the relaxation's first steps, and DFT finished it. No distortion of lower symmetry was looked for, except any that an order of spins or orbitals brings, so the crystal may be unstable against one.", "The hull is built from a list of measured and predicted phases of these elements, in the same method. Most of those were relaxed by a learned potential and then loosely by DFT, which in a few left the potential's cell as it was.", "In our tests the cohesive energies of 22 transition metals missed by 0.4 eV per atom on average, and a compound carries its elements' errors in proportion.", "A label such as S1 counts that element's sites, in the structure's order.", "Our list of phases has no other structure of this formula, so none was compared.", "The relaxed crystal is itself among the listed phases, one from the Materials Project.", "Its gap is called direct or indirect in the zone of the magnetic cell, which is twice as large as the crystal's primitive cell and folds its bands.", "r²SCAN can choose the wrong magnetic order, or give one to a crystal that really has none."], "caution": "Some of these results are doubtful; see the notes after them.", "structure": {"cell": {"a": 7.232, "c": 17.81}, "sites": [["Mg", "6c", 0, 0, 0.3745], ["Al", "9d", 0.5, 0, 0.5], ["Ti", "3a", 0, 0, 0], ["S", "6c", 0, 0, 0.2376], ["S", "18h", 0.1532, 0.8468, 0.0894]], "relaxed_in": "r²SCAN", "before_relaxation": {"source": "a calculated one from the Materials Project", "space_group": "R-3m", "cell": {"a": 7.281, "c": 17.861}, "sites": [["Mg", "6c", 0, 0, 0.3749], ["Al", "9d", 0.5, 0, 0.5], ["Ti", "3a", 0, 0, 0], ["S", "6c", 0, 0, 0.2375], ["S", "18h", 0.1524, 0.8476, 0.0888]]}}, "values": {"formation_energy_eV_per_atom": -1.416, "energy_above_hull_meV_per_atom": 48, "cohesive_energy_eV_per_atom": 4.45, "band_gap_eV": 0.54, "gap_is_direct": false, "least_direct_gap_eV": 0.6, "density_g_per_cm3": 2.68, "volume_Å3_per_atom": 19.21, "magnetic_order": "antiferromagnetic", "kind_of_order_is_decided_in_this_method": true, "net_moment_μB_per_formula_unit": 0.0, "dimensions_of_bonding": 3, "is_polar": false, "nearest_neighbours_Å": {"Mg–S": 2.41, "Al–S": 2.43, "Ti–S": 2.49}, "neighbours": {"Mg": "4 S (3 at 2.41 and 1 at 2.44 Å) [MgS₄ tetrahedron]", "Al": "6 S (4 at 2.43 and 2 at 2.44 Å) [AlS₆ octahedron, angles 84 to 96°]", "Ti": "6 S at 2.49 Å [TiS₆ octahedron, angles 84 to 96°]", "S1": "1 Mg at 2.44 Å and 3 Al at 2.44 Å", "S2": "1 Mg at 2.41 Å, 2 Al at 2.43 Å and 1 Ti at 2.49 Å"}, "shortest_distances_of_other_pairs_Å": {"Al–Al": 3.62, "Al–Ti": 3.63}, "lowest_mixture_of_other_formulas": [{"formula": "MgAl2S4", "space_group": "Pnma", "share_of_atoms": 0.75, "formation_energy_eV_per_atom": -1.401, "structure_is_from": "the Materials Project"}, {"formula": "Ti2S3", "space_group": "Cc", "share_of_atoms": 0.179, "formation_energy_eV_per_atom": -1.641, "structure_is_by_analogy": true}, {"formula": "MgS", "space_group": "Fm-3m", "share_of_atoms": 0.071, "formation_energy_eV_per_atom": -1.677, "structure_is_from": "the Materials Project"}], "energy_above_that_mixture_meV_per_atom": 48}, "notes_on_the_results": {"notes": ["Through its 4 S, Mg shares corners with 9 Al and 3 Ti. Through its 6 S, Al shares edges with 4 Al and 2 Ti, and corners with 6 Mg. Through its 6 S, Ti shares edges with 6 Al, and corners with 6 Mg.", "The formation energy is relative to hcp Mg, fcc Al, ω-Ti (lower in r²SCAN than its usual form) and orthorhombic S₈.", "In its magnetic order, a distortion strains the crystal by up to 0.5% and shifts atoms by up to 0.03 Å, which is averaged out in the structure that is given.", "Without a U, the gap in r²SCAN of a compound with moments on an open d shell can be several times too narrow."]}, "run_times": {"relaxation_and_ground_state": ["The learned potential PET-MAD, first guess at the structure, which DFT may not use (14 atoms): 11 s on 4 vCPUs (AMD EPYC).", "r²SCAN single point, 5 runs: from 8 s (14 atoms, 4×4×4 k-mesh, light settings) to 17 s (28 atoms, 32 k-points, spin-polarised, light settings) on 4 vCPUs (AMD EPYC), summing to 65 s.", "r²SCAN single point, 6 runs (spin-polarised): from 8 s (14 atoms, 6×6×6 k-mesh) to 34 s (28 atoms, 108 k-points) on 16 vCPUs (AMD EPYC), summing to 2.1 min.", "r²SCAN relaxation, 2 runs (spin-polarised): 11 s (14 atoms, 4×4×4 k-mesh, 5 steps) and 36 s (28 atoms, 36 k-points, 6 steps) on 16 vCPUs (AMD EPYC).", "r²SCAN single point with band energies, 2 runs (28 atoms, 108 k-points, spin-polarised): 50 s (bands at 92 k-points) and 52 s (bands at 45 k-points) on 16 vCPUs (AMD EPYC).", "Together these used 78 vCPU-minutes."]}}